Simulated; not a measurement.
{"conductor": "Al2Sc (C15)", "space_group": "Fd-3m (227)", "shape": "a free-standing (110) film with both faces ending in Al", "atoms_in_the_bare_cut's_repeat": "Al26Sc12", "nominal_thickness_nm_at_r²SCAN's_lattice": 1.69, "series": ["The (110) films of Al2Sc (C15) with both faces ending in Al", "Conductors' bare films of about 1.8 nm in thickness"], "about": "The ballistic conductance counts the channels that are open along the current, with the atoms at rest. It's the most that this perfect periodic structure could pass, with ideal contacts, and isn't a resistivity: a real line conducts far less once it's longer than a mean free path, and roughness can scatter its surface's states most.", "method": "Plane-wave PAW DFT in VASP, in r²SCAN, PBEsol and RPBE, at 450 eV, with the datasets Al and Sc_sv, about 15 Å of vacuum and no dipole correction. The structure is r²SCAN's, and in PBEsol and RPBE it's scaled evenly to that method's own bulk volume, without being relaxed again. The self-consistent run, which gives the work function, has a Gaussian smearing of 0.06 eV, and k-points that span 60 Å or more. In its fixed potential we took the bands and their slopes at 54 k-points in r²SCAN. Our own script then continued each level linearly across its cell of that mesh, found the chemical potential at 300 K, and averaged the number of open channels over the electrons' energies. The bulk's values are calculated likewise, along the same direction. The nominal thickness is that of a layer that holds the conductor's atoms at the bulk's mean volume for an atom. The excess energy is at 0 K, over as much of the bulk crystal as its atoms make, with the rest as Al metal. That is a lower bound, as the conductor may form a richer compound before it can stand beside that element. 1 fΩ m² is 10⁻¹⁵ Ω m², and one quantum is 77.5 µS.", "structure_found_by": "It's a flat cut through the crystal. It keeps r²SCAN's bulk lattice along its plane, in the shortest repeat. PBEsol relaxed all its atoms, both as cut and from a shaken start with no symmetry. The shaken one ended no lower, to within 11 meV, so r²SCAN then relaxed the other. Longer repeats and other packings weren't searched, so it needn't be the lowest form, and a real film might reconstruct or break up. r²SCAN's relaxation has 0.1 eV of smearing, and k-points that span 40 Å or more. With those it also tried a start with parallel moments and one with mixed signs. No moment of 0.1 μB stayed that lowers the cell by 3 meV, so the final runs start with no spin.", "tests": "Our sums gave free electrons' exact conductance within 1% in one, two and three dimensions, but they can miscount at a node or a small gap, usually upwards, unless the mesh there is very fine. Several metals' bulk conductances are within about 1% of those that a second code, our DFT code, gave by another method, and CoSi's and CuAl2's within 3%. A finer mesh moved most tested bulks' by at most about 1%. In seven films, of Cu, Ru, Mo, NiAl, MoP, CoSi and NbAs, a cutoff of 600 eV, 5 Å more vacuum, denser k-points or a finer mesh for the bands moved r²SCAN's conductance by at most 1.1%, its excess energy by 0.4% and its work function by 0.03 eV (0.7%). ", "lab_check": "The conductance hasn't been checked against measurements. The work functions missed our check, on 24 clean faces of ten elements, in films of 1.5 nm or more, against Derry, Kern and Worth's recommended values (as arXiv:1902.07811 quotes them). On average r²SCAN's were 0.28 eV (5.9%) off, PBEsol's 0.20 eV (4.2%) and RPBE's 0.41 eV (8.7%), mostly too low, where our mark was 5%. Their changes between faces were 38 to 43% off, against a mark of 35%, though about 89% had the right sign.", "results": {"r²SCAN": {"ballistic_conductance_along": {"[1-10]": {"in_quanta_of_2e2_over_h_per_nm_of_width": 9.29, "per_area_of_the_cross_section_per_fOhm_m2": 0.425, "the_bulk's_per_fOhm_m2": 0.544, "over_the_bulk's": 0.782, "quanta_with_the_chemical_potential_shifted_by_eV": {"-0.2": 11.6, "-0.1": 10.3, "+0.1": 8.94, "+0.2": 8.52}}, "[001]": {"in_quanta_of_2e2_over_h_per_nm_of_width": 7.03, "per_area_of_the_cross_section_per_fOhm_m2": 0.322, "the_bulk's_per_fOhm_m2": 0.534, "over_the_bulk's": 0.603, "quanta_with_the_chemical_potential_shifted_by_eV": {"-0.2": 10.6, "-0.1": 8.82, "+0.1": 8.03, "+0.2": 8.32}}}, "density_of_states_at_the_chemical_potential_per_eV_and_atom_of_the_conductor": 0.565, "the_bulk's_density_of_states": 0.564, "work_function_eV": 4.41, "excess_energy_eV_per_atom": 0.191, "excess_energy_per_nominal_surface_J_m2": 1.44}, "PBEsol": {"lengths_scaled_by": 0.9965, "ballistic_conductance_along": {"[1-10]": {"in_quanta_of_2e2_over_h_per_nm_of_width": 9.32, "per_area_of_the_cross_section_per_fOhm_m2": 0.428, "the_bulk's_per_fOhm_m2": 0.545, "over_the_bulk's": 0.786, "quanta_with_the_chemical_potential_shifted_by_eV": {"-0.2": 11.6, "-0.1": 10.7, "+0.1": 9.0, "+0.2": 8.32}}, "[001]": {"in_quanta_of_2e2_over_h_per_nm_of_width": 7.33, "per_area_of_the_cross_section_per_fOhm_m2": 0.337, "the_bulk's_per_fOhm_m2": 0.533, "over_the_bulk's": 0.631, "quanta_with_the_chemical_potential_shifted_by_eV": {"-0.2": 10.6, "-0.1": 8.84, "+0.1": 8.09, "+0.2": 8.1}}}, "density_of_states_at_the_chemical_potential_per_eV_and_atom_of_the_conductor": 0.651, "the_bulk's_density_of_states": 0.627, "work_function_eV": 4.36, "excess_energy_eV_per_atom": 0.195, "excess_energy_per_nominal_surface_J_m2": 1.48}, "RPBE": {"lengths_scaled_by": 1.0119, "ballistic_conductance_along": {"[1-10]": {"in_quanta_of_2e2_over_h_per_nm_of_width": 9.19, "per_area_of_the_cross_section_per_fOhm_m2": 0.416, "the_bulk's_per_fOhm_m2": 0.533, "over_the_bulk's": 0.78, "quanta_with_the_chemical_potential_shifted_by_eV": {"-0.2": 11.7, "-0.1": 10.6, "+0.1": 8.85, "+0.2": 8.15}}, "[001]": {"in_quanta_of_2e2_over_h_per_nm_of_width": 7.27, "per_area_of_the_cross_section_per_fOhm_m2": 0.329, "the_bulk's_per_fOhm_m2": 0.523, "over_the_bulk's": 0.629, "quanta_with_the_chemical_potential_shifted_by_eV": {"-0.2": 10.6, "-0.1": 8.89, "+0.1": 8.1, "+0.2": 7.98}}}, "density_of_states_at_the_chemical_potential_per_eV_and_atom_of_the_conductor": 0.663, "the_bulk's_density_of_states": 0.631, "work_function_eV": 4.25, "excess_energy_eV_per_atom": 0.165, "excess_energy_per_nominal_surface_J_m2": 1.21}}, "agreement_on_the_conductance_per_area": {"[1-10]": {"range_across_methods_as_percent_of_their_mean": 3, "it_is": "below the bulk's in every method"}, "[001]": {"range_across_methods_as_percent_of_their_mean": 5, "it_is": "below the bulk's in every method"}}, "inside_the_film": {"about": "In r²SCAN. The shares of the conductance along [1-10] weigh each state by its projections on the atoms' spheres, which favour d orbitals.", "layers": 13, "spacings_of_the_top_layers_in_the_bulk_and_here_A": [[1.336, 1.19], [1.336, 1.403], [1.336, 1.341]], "percent_of_the_conductance_by_layer_from_the_top": [["Al2", 3.2], ["Al2Sc2", 16.1], ["Al2", 1.4], ["Al2Sc2", 16.3], ["Al2", 0.8], ["Al2Sc2", 11.8], ["Al2", 1.0], ["Al2Sc2", 11.8], ["Al2", 0.8], ["Al2Sc2", 16.3], ["Al2", 1.4], ["Al2Sc2", 16.1], ["Al2", 3.2]]}, "structure_in_r²SCAN": {"repeat_A": [[5.3436, 0.0, 0.0], [0.0, 7.557, 0.0]], "currents'_directions": {"[1-10]": [1.0, 0.0, 0.0], "[001]": [0.0, 1.0, 0.0]}, "atoms_A": [["Al", 2.672, 8.783, 7.569], ["Al", 0.0, 4.441, 7.569], ["Al", 4.008, 6.612, 8.676], ["Al", 1.336, 6.612, 8.676], ["Sc", 0.0, 9.387, 8.842], ["Sc", 2.672, 11.395, 8.842], ["Al", 0.0, 4.764, 10.163], ["Al", 2.672, 8.46, 10.163], ["Al", 1.336, 10.391, 11.506], ["Al", 4.008, 10.391, 11.506], ["Sc", 2.672, 5.661, 11.502], ["Sc", 0.0, 7.563, 11.502], ["Al", 2.672, 8.506, 12.822], ["Al", 0.0, 4.718, 12.822], ["Al", 4.008, 6.612, 14.16], ["Al", 1.336, 6.612, 14.16], ["Sc", 0.0, 9.449, 14.187], ["Sc", 2.672, 11.332, 14.187], ["Al", 0.0, 4.723, 15.5], ["Al", 2.672, 8.502, 15.5], ["Al", 1.336, 10.391, 16.84], ["Al", 4.008, 10.391, 16.84], ["Sc", 2.672, 5.671, 16.813], ["Sc", 0.0, 7.554, 16.813], ["Al", 2.672, 8.497, 18.178], ["Al", 0.0, 4.728, 18.178], ["Al", 4.008, 6.612, 19.494], ["Al", 1.336, 6.612, 19.494], ["Sc", 0.0, 9.44, 19.498], ["Sc", 2.672, 11.342, 19.498], ["Al", 0.0, 4.682, 20.837], ["Al", 2.672, 8.543, 20.837], ["Al", 1.336, 10.391, 22.324], ["Al", 4.008, 10.391, 22.324], ["Sc", 2.672, 5.608, 22.158], ["Sc", 0.0, 7.617, 22.158], ["Al", 2.672, 8.22, 23.431], ["Al", 0.0, 5.005, 23.431]]}, "run_times": ["r²SCAN relaxation of a bulk crystal, in VASP, 4 runs (1 to 6 atoms): 12 to 64 s each on 16 vCPUs (AMD EPYC, Intel Xeon).", "r²SCAN bands of a bulk crystal, in VASP (6 atoms): 195 s on 32 vCPUs (AMD EPYC).", "PBEsol relaxation of a bulk crystal, in VASP, 4 runs (1 to 6 atoms): 6 to 39 s each on 16 vCPUs (AMD EPYC, Intel Xeon).", "PBEsol bands of a bulk crystal, in VASP (6 atoms): 81 s on 32 vCPUs (AMD EPYC).", "RPBE relaxation of a bulk crystal, in VASP, 4 runs (1 to 6 atoms): 6 to 61 s each on 16 vCPUs (AMD EPYC, Intel Xeon).", "RPBE bands of a bulk crystal, in VASP (6 atoms): 93 s on 32 vCPUs (AMD EPYC).", "PBEsol relaxation of a film, in VASP, 2 runs (38 atoms): 572 to 1,075 s each on 32 vCPUs (AMD EPYC).", "r²SCAN relaxation of a film, in VASP (38 atoms): 1,574 s on 32 vCPUs (AMD EPYC).", "r²SCAN single point of a film, in VASP, 2 runs (38 atoms): 1,842 to 3,464 s each on 32 vCPUs (AMD EPYC).", "r²SCAN bands of a film, in VASP (38 atoms): 3,144 s on 32 vCPUs (AMD EPYC).", "r²SCAN single point of a bulk crystal, in VASP, 2 runs (1 to 6 atoms): 20 to 349 s each on 16 vCPUs (AMD EPYC).", "PBEsol bands of a film, in VASP (38 atoms): 1,794 s on 32 vCPUs (AMD EPYC).", "PBEsol single point of a bulk crystal, in VASP, 2 runs (1 to 6 atoms): 5 to 152 s each on 16 vCPUs (AMD EPYC).", "RPBE bands of a film, in VASP (38 atoms): 1,897 s on 32 vCPUs (AMD EPYC).", "RPBE single point of a bulk crystal, in VASP, 2 runs (1 to 6 atoms): 37 to 101 s each on 16 vCPUs (AMD EPYC)."]}